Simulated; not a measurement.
{"formula": "SrCO3", "space_group": "P2_1/m", "property": "band gap", "method": {"name": "HSE06, without phonons or spin–orbit coupling, but for the values that name the coupling", "program": "dft"}, "notes": ["HSE06's band edges were sought on its k-mesh, at points where the ground state's bands lie at or near their edges, and where its own levels pointed to a narrower gap. So a place that symmetry doesn't fix is usually taken from those bands, and is only rough.", "Coordinates of k are in the reciprocal axes of the conventional cell."], "structure": {"cell": {"a": 4.298, "b": 5.081, "c": 6.419, "beta": 108.22}, "sites": [["Sr", "2e", 0.1082, 0.25, 0.2723], ["C", "2e", 0.5014, 0.25, 0.746], ["O", "2e", 0.8029, 0.25, 0.8683], ["O", "4f", 0.3554, 0.0307, 0.6786]], "relaxed_in": "r²SCAN", "starting_structure": "a calculated one from the Open Quantum Materials Database"}, "values": {"band_gap_eV": 6.52, "gap_type": "indirect", "valence_top_at": "zone-boundary point k = (0.5, 0, 0)", "conduction_bottom_at": "near k = (0.33, 0, −0.38)", "least_direct_gap_eV": 6.67, "least_direct_gap_at": "near k = (0.32, 0, −0.45)", "band_gap_with_spin_orbit_eV": 6.52}, "ground_state": {"method": "r²SCAN", "program": "dft", "energy_above_hull_meV_per_atom": 18, "band_gap_eV": 5.24, "magnetic_order": "none"}, "notes_on_the_results": {"notes": ["Spin–orbit coupling doesn't change the gap in r²SCAN on this structure, and so is taken not to change HSE06's.", "The remaining notes are on the crystal's structure and ground state.", "The crystal's relaxation began in space group P2_1/c with 20 atoms in the primitive cell, and ended within 0.03 Å of the higher symmetry of space group P2_1/m.", "The crystal lies 18 meV per atom above another structure of this formula, a measured one (COD 9008198) in space group Pnma."], "on_the_method": {"known_error": "In our tests on 19 crystals other than halides to which it gave over 6 eV, HSE06 missed the measured gap, mostly an edge of absorption, by 0.65 eV on average, and was usually too narrow."}}, "run_times": {"this_property": ["HSE06 single point with band energies (10 atoms, 40 k-points, bands at 4 k-points): 8 s on 16 vCPUs (AMD EPYC).", "r²SCAN+SOC single point with band energies (10 atoms, 72 k-points, with a search for the band edges over many further k-points): 8 s on 16 vCPUs (AMD EPYC).", "Together these used 4.3 vCPU-minutes.", "Of these, the runs added for a study of the band edges with spin–orbit coupling (methods run: r²SCAN+SOC) used 2.1 vCPU-minutes.", "A calculation may also rest on runs that weren't added for it."]}}